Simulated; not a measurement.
{"formula": "RbAg2BiBr6", "space_group": "R3", "property": "effective masses", "method": {"name": "r²SCAN+rVV10 without spin–orbit coupling or phonons, as the bare bands' conductivity masses, averaged over each edge's carriers at 300 K", "program": "The DFT code and BoltzTraP2 26.3.1", "known_error": "Without spin–orbit coupling, masses in compounds of Tl, Pb, Bi, Po or At can be far off, and in our tests on two lead chalcogenides were about four times the measured ones or more."}, "notes": ["A carrier's mass is the harmonic mean over directions.", "The distance to the next band is the least at one k-point, among the states within 0.1 eV of the edge.", "Spin–orbit coupling on its heavy atoms can change the masses markedly.", "Coordinates of k are in the reciprocal axes of the conventional cell.", "The remaining notes are on the crystal's structure and ground state.", "r²SCAN+rVV10 puts Cu's and Ag's filled d levels too high, so such a compound's gap is typically 1 to 2 eV too narrow, and can close.", "With spin–orbit coupling a gap in r²SCAN+rVV10 is usually too narrow, so it needn't be nearer the real one than the gap without."], "caution": "Some of these results are doubtful; see the notes after them.", "structure": {"cell": {"a": 7.425, "c": 20.031}, "sites": [["Rb", "3a", 0, 0, 0], ["Ag", "3a", 0, 0, 0.1981], ["Ag", "3a", 0, 0, 0.7232], ["Bi", "3a", 0, 0, 0.5318], ["Br", "9b", 0.0034, 0.3466, 0.4597], ["Br", "9b", 0.0991, 0.7606, 0.2889]], "relaxed_in": "r²SCAN+rVV10", "starting_structure": "a calculated one from the Alexandria database"}, "values": {"electron_mass_mₑ": 0.8, "electron_masses_by_direction_mₑ": {"in the ab plane": 0.63, "along c": 1.8}, "electron_density_of_states_mass_mₑ": 0.87, "effective_density_of_conduction_states_at_300_K_per_cm3": 2e+19, "conduction_bottom_at": "Γ", "distance_to_the_next_conduction_band_eV": 0.51, "hole_mass_mₑ": 1.2, "hole_masses_by_direction_mₑ": {"in the ab plane": 1.5, "along c": 0.89}, "hole_density_of_states_mass_mₑ": 4.8, "effective_density_of_valence_states_at_300_K_per_cm3": 2.6e+20, "valence_top_at": "zone-boundary point k = (0, 0.5, 1)", "distance_to_the_next_valence_band_eV": 0.0}, "ground_state": {"method": "r²SCAN+rVV10", "program": "dft", "energy_above_hull_meV_per_atom": 35, "magnetic_order": "none"}, "notes_on_the_results": {"notes": ["With spin–orbit coupling the conduction bottom is at a point near k = (0, 0, 0.5), so the electrons' masses may differ from these."]}, "run_times": {"this_property": ["r²SCAN+rVV10 single point with band energies, 2 runs (10 atoms, 3×3×3 k-mesh): 14 s (bands at 17 k-points) and 19 s (bands at 35 k-points) on 4 vCPUs (Intel Xeon).", "r²SCAN+rVV10 single point with band energies, 4 runs (10 atoms, 3×3×3 k-mesh): from 18 s (bands at 262 k-points) to 35 s (bands at 320 k-points) on 16 vCPUs (Intel Xeon), summing to 97 s.", "BoltzTraP2, band interpolation and Boltzmann transport (10 atoms, 3 bands, 545 irreducible k-points): 17 s on 4 vCPUs (AMD EPYC).", "Together these used 29 vCPU-minutes."]}}